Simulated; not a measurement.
{"formula": "Cu3AsSe3S", "space_group": "Cm", "property": "surface energy and work function", "of": {"face": "(2 0 -1)", "terminations": ["AsSe2, with Cu at 0.10 Å beneath it as cut", "Cu2SeS, with Cu at 1.85 Å beneath it as cut"]}, "method": {"name": "r²SCAN on a slab", "program": "dft", "known_error": "In our r²SCAN tests, work functions were 0.2 eV too low on average and up to 0.7 (37 faces of 16 crystals), and five elements' mean surface energies within 21% of measurement; compounds' are untested."}, "notes": ["The surface stress is rough: in our test on one face of a metal, it went from 0.8 to 1.9 N/m with the mesh and the thickness.", "The cut breaks 7.1 Cu–Se (2.39 to 2.42 Å) and 2.4 As–S (2.32 Å) bonds per nm², for the two new faces together.", "The slab's two sides differ, so its energy and stress are their means, and any pair of numbers is in the order of the terminations.", "The slab is bare and stoichiometric. A learned potential (PET-OMat) chose its cut and starting positions, from which r²SCAN relaxed it, with its middle held. A reconstruction may have been missed, and no other thickness was tried.", "The remaining notes are on the crystal's structure and ground state.", "r²SCAN puts Cu's and Ag's filled d levels too high, so such a compound's gap is typically 0.6 to 1.1 eV too narrow, and can close."], "caution": "Some of these results are doubtful; see the notes after them.", "structure": {"cell": {"a": 7.739, "b": 7.787, "c": 6.666, "beta": 125.11}, "sites": [["Cu", "2a", 0, 0, 0], ["Cu", "4b", 0.0224, 0.2632, 0.5252], ["As", "2a", 0.5228, 0, 0.0103], ["Se", "2a", 0.1359, 0, 0.7512], ["Se", "4b", 0.1451, 0.2454, 0.2693], ["S", "2a", 0.6414, 0, 0.7601]], "relaxed_in": "r²SCAN", "starting_structure": "a calculated one from the Open Quantum Materials Database", "slab": {"atoms": 24, "thickness_A": 11.6, "surface_cell": {"a": 6.7, "b": 6.7, "gamma": 108.9}}}, "values": {"mean_surface_energy_J_per_m2": 0.31, "work_function_eV": [5.51, 5.48], "mean_tensile_surface_stress_averaged_over_directions_N_per_m": 0.5, "outer_atoms_move_out_from_slab_middle_A": [{"As": 0.08, "Se": 0.08}, {"S": 0.14, "Cu": -0.54, "Se": -0.04}]}, "ground_state": {"method": "r²SCAN", "program": "dft", "energy_above_hull_meV_per_atom": 13, "magnetic_order": "none"}, "notes_on_the_results": {"notes": ["The atoms of so soft a crystal can stay where the learned potential left them, with forces under the limit, so the outer atoms' moves are unsure.", "Another cut of this face gives 0.31 J/m², as the mean of its two sides."]}, "run_times": {"this_property": ["The learned potential PET-OMat, first guess at the structure, which DFT may not use (8 atoms): 7 s on 4 vCPUs (Intel Xeon).", "The learned potential PET-OMat, screening and relaxations of candidate slabs, 4 runs (at most 112 atoms): from 48 s (1 face) to 3.0 min (14 faces) on 16 vCPUs, summing to 5.9 min.", "r²SCAN relaxation in a fixed cell, 7 runs (cell with vacuum): from 69 s (24 atoms, 36 k-points, 6 steps) to 4.5 min (24 atoms, 49 k-points, 7 steps) on 16 vCPUs (AMD EPYC), summing to 16 min.", "r²SCAN single point, 12 runs: from 34 s (8 atoms, 1,200 k-points) to 3.4 min (48 atoms, 54 k-points, cell with vacuum) on 16 vCPUs (AMD EPYC), summing to 20 min.", "Together these used 11 vCPU-hours.", "These runs were for 7 cuts of its faces together."]}}